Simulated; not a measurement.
{"formula": "K3SmHo2Te6", "space_group": "C2/m", "property": "relaxed structure and formation energy", "method": {"name": "r²SCAN+rVV10", "program": "our DFT code"}, "notes": ["A learned potential took the relaxation's first steps, and DFT finished it. No distortion of lower symmetry was looked for, except any that an order of spins or orbitals brings, so the crystal may be unstable against one.", "The values with spin–orbit coupling rest on a further run, with no atom moved. All the others leave it out. In our tests on six compounds, our DFT code and VASP differed by 0.01 eV per atom on average in the coupling's effect on the formation energy.", "The hull is built from a list of measured and predicted phases of these elements, in the same method. Most of those were relaxed by a learned potential and then loosely by DFT, which in a few left the potential's cell as it was.", "A label such as K1 counts that element's sites, in the structure's order.", "The formation energy is relative to bcc K, rhombohedral Sm, hcp Ho (taken without spin, though weak 5d moments would lower that metal by about 20 meV per atom in r²SCAN with 4f frozen) and trigonal Te.", "Our list of phases has no other structure of this formula, so none was compared.", "Sm and Ho are calculated as trivalent, with their 4f electrons held in the core, so those moments and levels are left out. Their PAW files are pslibrary's, regenerated with an added f projector that was set by agreement with VASP.", "Holding 4f in the core leaves false steps in formation energy from one lanthanide to the next. The energy above the hull mostly cancels these steps. A frozen 4f shell overstates the lanthanides' contraction. In our r²SCAN tests against measured cells, insulators' volumes were typically 2% too large with Pr or Nd and 1 to 2% too small with Dy to Tm, against 0.5% too large with Y, La or Lu. Sm's empty 4f level may really lie below the conduction band, and narrow the gap.", "The gap in r²SCAN+rVV10 is typically 20 to 30% too narrow, by our tests.", "With spin–orbit coupling a gap in r²SCAN+rVV10 is usually too narrow, so it needn't be nearer the real one than the gap without.", "Its values with spin–orbit coupling are our DFT code's without it, plus the changes that VASP finds in r²SCAN, since our DFT code can't add it with our PAW files that hold 4f electrons in the core."], "values": {"formation_energy_eV_per_atom": -1.655, "energy_above_hull_meV_per_atom": 1, "band_gap_eV": 1.54, "gap_is_direct": false, "least_direct_gap_eV": 2.17, "density_g_per_cm3": 5.39, "volume_Å3_per_atom": 35.0, "magnetic_order_without_4f_moments": "none", "formation_energy_with_spin_orbit_eV_per_atom": -1.64, "band_gap_with_spin_orbit_eV": 1.24, "least_direct_gap_with_spin_orbit_eV": 2.04, "dimensions_of_bonding": 3, "is_polar": false, "nearest_neighbours_Å": {"Ho–Te": 3.08, "Sm–Te": 3.13, "K–Te": 3.45}, "neighbours": {"K1": "6 Te (2 at 3.45 and 4 at 3.49 Å) [KTe₆ octahedron, angles 79 to 101°]", "K2": "6 Te (2 at 3.46, 2 at 3.48 and 2 at 3.49 Å) [KTe₆ octahedron, angles 79 to 101°]", "Sm": "6 Te (2 at 3.13 and 4 at 3.14 Å) [SmTe₆ octahedron]", "Ho": "6 Te at 3.08 Å [HoTe₆ octahedron]", "Te1": "2 Ho at 3.08 Å, 1 Sm at 3.13 Å and 3 K (1 at 3.45 and 2 at 3.48 Å)", "Te2": "2 Ho at 3.08 Å, 1 Sm at 3.14 Å and 3 K (1 at 3.46 and 2 at 3.49 Å)"}, "lowest_mixture_of_other_formulas": [{"formula": "KHoTe2", "space_group": "R-3m", "share_of_atoms": 0.667, "formation_energy_eV_per_atom": -1.648, "structure_is_by_analogy": true}, {"formula": "KSmTe2", "space_group": "R-3m", "share_of_atoms": 0.333, "formation_energy_eV_per_atom": -1.673, "structure_is_from": "the Materials Project"}], "energy_above_that_mixture_meV_per_atom": 1}, "structure": {"cell": {"a": 7.737, "b": 13.4, "c": 8.502, "beta": 107.67}, "sites": [["K", "2a", 0, 0, 0], ["K", "4g", 0, 0.3353, 0], ["Sm", "2d", 0, 0.5, 0.5], ["Ho", "4h", 0, 0.167, 0.5], ["Te", "4i", 0.2314, 0, 0.7116], ["Te", "8j", 0.2404, 0.3305, 0.7124]], "relaxed_in": "r²SCAN+rVV10", "before_relaxation": {"source": "a calculated one from the Alexandria database", "space_group": "C2/m", "cell": {"a": 7.812, "b": 13.533, "c": 8.648, "beta": 107.54}, "sites": [["K", "2a", 0, 0, 0], ["K", "4g", 0, 0.3349, 0], ["Sm", "2d", 0, 0.5, 0.5], ["Ho", "4h", 0, 0.1669, 0.5], ["Te", "4i", 0.2306, 0, 0.7088], ["Te", "8j", 0.2394, 0.3306, 0.7094]]}}, "notes_on_the_results": {"notes": ["Through its 6 Te, Sm shares edges with 6 Ho. Through its 6 Te, Ho shares edges with 3 Sm and 3 Ho. That count leaves out K.", "No moments survive from a start with parallel spins.", "The band gap is indirect, from Γ to the zone-boundary point k = (0, 1, 0). The least direct gap lies at a point near k = (0, 0.84, 0). Here k is in the reciprocal axes of the conventional cell.", "In VASP's r²SCAN, the gap with spin–orbit coupling is 1.27 eV, against 1.58 eV without it. Its band edges weren't searched for again with spin–orbit coupling, so its gap with that may be too wide."], "on_the_method": {"known_error": "On compounds with a large volume per atom in our tests, it missed measured formation enthalpies by 0.06 eV per atom and volumes by 1.7% on average. Its competing phases and elements may have used any of our builds. Put on one zero, their energies agreed within 0.13 meV per atom in nine of ten, but about one magnetic run in fifty ended in another state."}}, "run_times": {"relaxation_and_ground_state": ["The learned potential PET-OMat, first guess at the structure, which DFT may not use (12 atoms): 8 s on 4 vCPUs (AMD EPYC).", "Our DFT code, r²SCAN+rVV10 single point (12 atoms, 3×3×3 k-mesh, spin-polarised): 16 s on 4 vCPUs (Intel Xeon).", "Our DFT code, r²SCAN+rVV10 single point (12 atoms, 100 k-points): 8 s on 16 vCPUs (AMD EPYC).", "Our DFT code, r²SCAN+rVV10 relaxation (12 atoms, 3×3×3 k-mesh, 5 steps): 7 s on 16 vCPUs (AMD EPYC).", "Our DFT code, r²SCAN+rVV10 single point with band energies, 3 runs (12 atoms, 3×3×3 k-mesh): from 7 s (bands at 31 k-points) to 19 s (bands at 81 k-points) on 16 vCPUs (Intel Xeon), summing to 38 s."]}}